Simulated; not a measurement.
{"formula": "RbHSO4", "space_group": "Pc", "property": "point defect", "of": {"defect": "H vacancy", "site": ["H", "2a", 0.0035, 0.4313, 0.3046]}, "method": {"name": "HSE06 supercell at one k-point, with the atoms held where r²SCAN left them after a search in PBEsol, and corrected for its size", "program": "VASP 6.6.1, with our DFT code for the band gap and the permittivities, and pydefect 0.10.1 for the correction", "known_error": "This sort of defect wasn't checked systematically, but donors' levels deeper than 0.1 eV were 0.3 eV from measured ones on average, and anion vacancies' 0.5 eV; it binds localised holes less deeply than our study in r²SCAN, by up to 2 eV in the widest gaps."}, "notes": ["The study in r²SCAN has these doubts, which the hybrid hasn't tested. A second hole may bond the O that has lost its H to a neighbouring anion, and the search began from few such forms, if any. In our runs in r²SCAN, over fifteen H vacancies on O or N relaxed to such a bond, and most of those were positive up to 1 or 2 eV above the valence-band top. So here a stable positive charge may be missing, or its level too low.", "The remaining notes are on the crystal's structure and ground state.", "The gap in r²SCAN is typically 20 to 30% too narrow, by our tests."], "caution": "Some of these results are doubtful; see the notes after them.", "values": {"host_band_gap_eV": 7.37, "stable_charges": [0, -1], "further_charges_may_be_stable": true, "transition_levels": [{"charges": "0/-1", "above_valence_band_eV": 1.73, "below_conduction_band_eV": 5.64}]}, "structure": {"cell": {"a": 14.347, "b": 4.585, "c": 14.774, "beta": 120.9}, "sites": [["Rb", "2a", 0, 0.0139, 0], ["Rb", "2a", 0.2508, 0.4184, 0.3296], ["Rb", "2a", 0.5001, 0.1557, 0.7511], ["Rb", "2a", 0.7466, 0.4088, 0.579], ["H", "2a", 0.0035, 0.4313, 0.3046], ["H", "2a", 0.246, 0.0214, 0.0222], ["H", "2a", 0.4974, 0.4032, 0.0653], ["H", "2a", 0.7553, 0.0144, 0.2772], ["S", "2a", 0.2527, 0.4548, 0.0855], ["S", "2a", 0.4991, 0.0201, 0.9874], ["S", "2a", 0.7475, 0.4455, 0.3338], ["S", "2a", 0.997, 0.0084, 0.743], ["O", "2a", 0.0398, 0.2364, 0.3313], ["O", "2a", 0.0908, 0.0946, 0.7362], ["O", "2a", 0.1567, 0.4726, 0.5906], ["O", "2a", 0.215, 0.2211, 0.9947], ["O", "2a", 0.2911, 0.2993, 0.5492], ["O", "2a", 0.3397, 0.3263, 0.1823], ["O", "2a", 0.4004, 0.0961, 0.8892], ["O", "2a", 0.4972, 0.1922, 0.0797], ["O", "2a", 0.5011, 0.2828, 0.5177], ["O", "2a", 0.5973, 0.1054, 0.9883], ["O", "2a", 0.6596, 0.3179, 0.3426], ["O", "2a", 0.7105, 0.3031, 0.7617], ["O", "2a", 0.7831, 0.2167, 0.2775], ["O", "2a", 0.8438, 0.4912, 0.9354], ["O", "2a", 0.9096, 0.1176, 0.146], ["O", "2a", 0.9586, 0.2433, 0.7838]], "relaxed_in": "r²SCAN", "starting_structure": "a calculated one from the Materials Project"}, "ground_state": {"method": "r²SCAN", "program": "our DFT code", "energy_above_hull_meV_per_atom": 0, "magnetic_order": "none"}, "notes_on_the_results": {"notes": ["Charges from +1 to −1 were calculated, in a supercell of 112 atoms whose images lie 9.2 Å apart. There, at one mean-value k-point, away from Γ, VASP relaxed seven defect structures with PBEsol, and then, with r²SCAN, the best at each charge that the defect held. A relaxation stops, often at its first step in the second functional, once it is predicted to gain under 4 meV more in the first or 8 meV in the second, and that gain is counted. One that runs out of steps may have up to 50 meV left. The size correction (after Kumagai and Oba) uses a static permittivity of 4.5 to 5.7 by axis. Of three sites it is on the one that is lowest at a charge of −1, by 0.02 and 0.02 eV in PBEsol. Its other charges were started only there, and on another site its levels may differ. Of the four sites that H has, only three were calculated.", "VASP then ran HSE06 on two of the defect's structures and on the perfect cell, with the atoms held. Those are the states that were stable in r²SCAN or might become so, and the hybrid hasn't tested any other charge. The valence-band top is the perfect cell's highest level, moved by r²SCAN's step from its k-point to the true top, and the gap of 7.4 eV is HSE06's by our DFT code.", "As the Fermi level rises through the gap, the defect's charge goes from 0 to −1. (0/−1) lies 1.73 eV above the valence-band top and 5.64 eV below the conduction-band bottom. No positive state was found to be stable in the gap (but no starting structure put a second hole into the first one's distortion).", "Counting from the valence-band top, the study from r²SCAN's energies, in the same gap, has (0/−1) at 3.05 eV. That study's energy at a charge of 0 isn't plain r²SCAN's, whose self-interaction tends to spread a carrier. The trapped hole's energy is taken from its orbital, as calculated in the same structure without that carrier.", "At a charge of −1, its nearest O (at first 1.01 Å away) moves about 0.15 Å outwards. At a charge of 0, with one unpaired electron and 90% of the atoms' spin on two O, its nearest O (at first 1.01 Å away) moves about 0.15 Å outwards.", "With self-interaction taken out, the study in r²SCAN traps a hole 3.05 eV from the valence-band top, at a charge of 0. Methods can differ by half an eV or more on such a carrier, even on one structure.", "HSE06 often makes so wide a gap too narrow, by a few tenths of an eV or, in the widest, by over 2 eV, so levels may lie further from one edge or both than is given, and one just inside the true gap may be missed."]}, "run_times": {"this_property": ["Our DFT code, r²SCAN single point (56 atoms, 15 k-points): 24 s on 16 vCPUs (Intel Xeon).", "Our DFT code, HSE06 single point (56 atoms, 12 k-points): 4.9 min on 32 vCPUs (Intel Xeon).", "Our DFT code, r²SCAN single point with band energies (56 atoms, 36 k-points, bands at 4 k-points): 26 s on 16 vCPUs (AMD EPYC).", "Our DFT code, r²SCAN DFPT Γ-point phonons, permittivity and Born charges with their ground state (56 atoms, 15 k-points, further k-points of its own for the field's response): 13 min on 16 vCPUs (Intel Xeon).", "pydefect, finite-size charge corrections, 11 runs: 2 to 5 s each on 4 vCPUs, summing to 29 s.", "Its runs, timed or not, include those on the perfect crystal, and the semilocal search for the defect's structures."]}}